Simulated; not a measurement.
{"formula": "InGaBi2", "space_group": "I-42d", "property": "phonon-limited electrical resistivity", "method": {"name": "An attempt at harmonic phonons and their coupling to the electrons by linear response in PBEsol, with spin–orbit coupling, and then at the Boltzmann equation, whose result our own script scales to the converged plasma energy", "program": "dft"}, "notes": ["In and Ga are ordered here on sites with like surroundings, over which a real sample may mix them at random. The resistivity is the ordered model's. Scattering by disorder is left out, and can far outweigh the phonons', so the disordered alloy's may be many times higher.", "The second relaxation and the linear response have no dispersion forces.", "The second relaxation has no spin–orbit coupling.", "It's in PBEsol since we don't run r²SCAN's linear response with spin–orbit coupling."], "caution": "Some of these results are doubtful; see the notes after them.", "values": {"resistivity_300K_microohm_cm": null}, "structure": {"cell": {"a": 6.527, "c": 12.965}, "sites": [["In", "4a", 0, 0, 0], ["Ga", "4b", 0, 0, 0.5], ["Bi", "8d", 0.2719, 0.25, 0.125]], "relaxed_in": "r²SCAN+rVV10", "starting_structure": "a calculated one from the Alexandria database"}, "ground_state": {"method": "r²SCAN+rVV10", "program": "dft", "energy_above_hull_meV_per_atom": 6, "magnetic_order": "none"}, "notes_on_the_results": {"notes": ["No value is given. The run for the linear response has 3.4 times as many states at the Fermi level as the ground state's, so its coupling could be that of another state. Relaxed again, its volume is 0.5% larger.", "The run's numbers follow all the same. They may be far off.", "The DFT code relaxed the crystal again in PBEsol, where its volume is 0.5% larger. Linear response gave its harmonic phonons and their coupling to the electrons, with spin–orbit coupling, on a mesh that stands for a supercell 13 Å wide. The electrons' smearing of 0.4 eV, with which the phonons were calculated, can hide a weak charge-density wave. For the sums over the Fermi surface, the phonons and their coupling were interpolated onto a much denser mesh.", "By the Boltzmann equation, phonons give a perfect crystal 25.3 μΩ cm at 300 K, as the inverse of its mean conductivity. It is 25.2 in the plane of a and b, and 25.5 along c.", "Carriers, in PBEsol: a plasma energy of 2.25 eV, 0.12 states per eV per atom at the Fermi level, and a root mean square speed of 0.76 × 10⁶ m/s. The plasma energy is a root mean square over directions. It is 2.26 in the plane of a and b, and 2.25 along c.", "Scattering: λ = 0.12, and λ_tr = 0.11 with each collision counted by how much it turns the current. Half of λ_tr comes from phonons under 5.1 meV. The lifetime, by Drude's formula, is 38.1 fs.", "In μΩ cm, the resistivity is 1207 λ_tr over the square of the plasma energy in eV, times 0.98 for how fully 300 K excites the phonons, and times 1.00 for the rest: the current favours the states that scatter least, and the bands change within kT of the Fermi level. With only the temperature and the phonons' excitation changed, as in Ziman's formula, it rises by 0.344% per K at 300 K, and falls to 5.37 μΩ cm at 77 K, where that formula errs high. Half of the resistivity at 77 K comes from phonons under 4.2 meV.", "The mean free path, weighted by the current, is 31.0 nm. A square wire 8 nm wide along c, the best of three directions at right angles, would have 114 μΩ cm, if its walls scatter every electron diffusely. Wires in other directions may differ: in our two tests on cubic metals, they gave up to 7% more in NiAl, and about twice as much in ReO₃.", "By Drude's formula, the resistivity is scaled from the plasma energy on the Fermi surface's mesh to the converged one. The mean free path isn't scaled, and its change with the mesh isn't given. With an eighth of the points on the mesh for the Fermi surface, the resistivity comes out 4% higher, and changes by up to 4% along single directions, and the wire's differs by 1%. The full mesh's density of states is within 3% of the converged one. The phonons' own mesh wasn't refined. The phonons were calculated directly at none of the wavevectors that would double the primitive cell, so an instability there could be missed.", "The remaining notes are on the crystal's structure and ground state.", "The ground state's bands, in r²SCAN+rVV10, touch or overlap only slightly, and that functional can close a real gap.", "Spin–orbit coupling takes the ground state's density of states at the Fermi level from 0.03 to 0.09 per eV per atom."], "on_the_method": {"known_error": "In our tests on 16 heavy metals it gave 0.6 to 1.3 times the measured resistivities, and typically 0.85 times. Those runs had passed the checks that this one failed."}}, "run_times": {"this_property": ["PBEsol single point, 2 runs (8 atoms): 7 s (32 k-points) and 20 s (392 k-points) on 4 vCPUs (Intel Xeon).", "PBEsol relaxation (8 atoms, 147 k-points, 4 steps): 20 s on 4 vCPUs (Intel Xeon).", "PBEsol+SOC DFPT electron–phonon coupling with its ground state, Boltzmann resistivity and Eliashberg equations (8 atoms, 243 k-points, 9-point q-mesh, 4,608-point fine k- and q-mesh): 4.5 h on 60 vCPUs (Intel Xeon).", "Together these used 269 vCPU-hours."]}}